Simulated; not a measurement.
{"property": "adsorption energy", "adsorbate": "HCHO", "adsorbate_name": "formaldehyde", "adsorbate_formula": "CH2O", "surface": "bare monoclinic HfO₂(-111)", "series": ["Adsorption of HCHO on bare oxides, changing the oxide", "Adsorption of HCHO on monoclinic HfO₂(-111), changing how the surface is ended"], "definition": "The energy of the slab with one adsorbate, less those of the relaxed clean slab and the free adsorbate, so that a negative one means binding. It has no zero-point, thermal or spin–orbit term.", "method": "Plane-wave PAW DFT, with a dipole correction and Gaussian smearing of 0.01 eV, extrapolated to none. r²SCAN+rVV10 relaxed the slabs at a cutoff of 570 eV with the Γ point. rev-vdW-DF2, RPBE-D3, HSE06-D3 and ωB97M-V are self-consistent single points on those structures, at 510 eV (570 for ωB97M-V). D3 is the dftd3 library's, with zero damping for RPBE and Becke–Johnson damping for HSE06. The free adsorbate is in a box, at Γ. The DFT code's cutoffs are the middle of a smooth edge, and its single points have its search for lower electronic states. The slab's runs have no spin, and that with the adsorbate was tested for a magnetic state.", "slab": "The slab was cut from the bulk crystal, with 3 trilayers, of which the lowest is held. Its back is bare and relaxed. Its cell has 72 O and 36 Hf, and one adsorbate on one side, which is 0.76 per nm².", "search": "The learned potential PET-MAD with D3 proposed poses from 80 starts and 48 further moves. DFT took a few steps in 10 trials, and went on to relax 3. The search was for the whole molecule, and didn't look for its reactions, whose products may lie much lower. Starts were put in contact, so a barrier may lie between the gas and a structure here.", "known_errors": "Against 25 measured energies of small molecules on bare MgO, TiO₂ and ZnO, r²SCAN+rVV10 passed our check. It missed them by 0.12 eV on average (20% of their mean), always binding too strongly, and changes between like cases by 0.08 eV (23%). The other methods' errors in the energies were 9% in rev-vdW-DF2, 17% in RPBE-D3, 24% in HSE06-D3 and 19% in ωB97M-V. In 76 adsorptions of molecules on silicon and, less often, its oxide and nitride, mostly weak ones, the mean differences from our values corrected to CCSD(T) were 8% (0.05 eV) for r²SCAN+rVV10, 10% for rev-vdW-DF2, 12% for ωB97M-V, 15% for RPBE-D3 and 17% for HSE06-D3. In 70 random cases, two searches that were at least as thorough as this one differed by over 0.05 eV in five (by up to 1.2 eV, or about 50%), and in a sixth only one of them found a minimum with the molecule whole. So a lower structure is missed in a few per cent or more. In 25 cases, 1.3 to 2 times the area moved the energy by 0.02 eV on average (1%), and 0.19 at most. In 27 cases on nine crystalline faces, a slab half as thick again moved it by 0.01 eV on average (1%) and 0.08 at most, but on rutile TiO₂(110) the thickness moved it by up to 0.3 eV (12%).", "adsorption_energy_eV": {"r²SCAN+rVV10": -1.94, "rev-vdW-DF2": -1.66, "RPBE-D3": -1.4, "HSE06-D3": -1.96, "ωB97M-V": -1.81}, "agreement": "The 5 functionals agree on the sign. They span 0.56 eV, or 29% of r²SCAN+rVV10's value.", "in_r²SCAN+rVV10": {"geometry": {"about": "A bond here is a distance within 0.4 Å of the sum of two covalent radii, or 0.3 Å with H.", "binding": "Its O is bonded to 1 Hf of the surface; its C is bonded to 1 O of the surface. Within the slab 1 Hf–O bond opened.", "bonds_to_the_surface": {"adsorbate O (which had bonds to 1 C) to surface Hf (which had bonds to 6 O)": {"ang": [1.96], "bond_index_ICOBI": [0.87]}, "adsorbate C (which had bonds to 2 H and 1 O) to surface O (which had bonds to 3 Hf)": {"ang": [1.45], "bond_index_ICOBI": [0.89]}}, "height_of_its_lowest_O_over_the_outermost_O_ang": 0.63, "its_most_changed_bonds_free_and_adsorbed_ang": {"C–O": [[1.198, 1.356]], "C–H": [[1.109, 1.096], [1.109, 1.099]]}, "angles_free_and_adsorbed_deg": {"at its bonded C": [[116.0, 122.0, 122.0], [109.9, 111.2, 111.2]]}, "largest_move_in_the_slab_but_for_H_ang": {"O": 1.06}, "shortest_distance_to_its_periodic_images_ang": 10.23}, "parts_of_the_energy_eV": {"straining_the_slab": 1.68, "straining_the_adsorbate": 1.62, "joining_the_two_in_those_shapes": -5.24}, "rVV10's_term_within_the_whole_eV": -0.19, "bader_charges_e": {"net_on_the_adsorbate's_atoms": -0.11, "at_its_closest_bonds_before_and_after": {"adsorbate O (which had bonds to 1 C)": [-1.14, -1.26], "surface Hf (which had bonds to 6 O)": [2.69, 2.69], "adsorbate C (which had bonds to 2 H and 1 O)": [1.1, 1.12], "surface O (which had bonds to 3 Hf)": [-1.39, -1.27]}}, "dipole_of_the_free_adsorbate_debye": 2.3, "shift_of_the_vacuum_level_on_adsorption_eV": -0.06, "vibrations": {"about": "Harmonic and unscaled. The slab is fixed but for atoms bonded to the adsorbate (unless 6.5 or more times as heavy as their partner), so some modes are partly the slab's. The zero-point change is with all of it fixed. The adsorbed list has only modes with over 12% of their kinetic energy on the adsorbate. Modes against the surface are rough, and those under 100 cm⁻¹ aren't listed.", "free_per_cm": [2906, 2856, 1813, 1530, 1265, 1194], "adsorbed_per_cm": [3013, 2954, 1519, 1422, 1270, 1203, 1149, 909, 620, 457, 409, 304, 192, 163, 139], "change_of_zero_point_energy_on_adsorption_eV": 0.18}, "other_relaxed_structures": [{"binding": "Its O is bonded to 1 Hf of the surface; its C is bonded to 1 O of the surface.", "closest_bonds": ["adsorbate O (which had bonds to 1 C) to surface Hf (which had bonds to 6 O), 2.03 Å", "adsorbate C (which had bonds to 2 H and 1 O) to surface O (which had bonds to 2 Hf), 1.46 Å"], "energy_from_the_same_zero_eV": -1.8}, {"binding": "Its O is bonded to 2 Hf of the surface; its C is bonded to 1 O of the surface. Within the slab 1 Hf–O bond opened.", "closest_bonds": ["adsorbate O (which had bonds to 1 C) to surface Hf (which had bonds to 6 O), 2.17 Å", "adsorbate O (which had bonds to 1 C) to surface Hf (which had bonds to 6 O), 2.37 Å"], "energy_from_the_same_zero_eV": -1.54}], "structure": {"about": "In Å, from the slab's nearest atom, with z along the outward normal.", "cell_ang": [[11.87, 0.0, 0.0], [-4.945, 11.033, 0.0], [0.0, 0.0, 26.0]], "adsorbate": ["C 0.30 -0.90 1.10", "O 0.80 -2.06 0.61", "H -0.64 -1.07 1.65", "H 1.02 -0.39 1.74"], "nearest_atoms_of_the_slab": ["O 0.00 0.00 0.00", "Hf 1.07 -3.08 -1.05", "O 3.01 0.19 -0.03", "O 3.03 -2.33 -1.25", "O -0.22 -4.60 -0.48", "O -0.89 -2.28 -1.79", "Hf 1.59 1.24 -0.93", "Hf -1.57 -0.31 -1.42", "O 2.30 -4.71 -0.89", "O -3.42 -0.86 -0.86", "O -3.15 -3.45 -0.02"]}}, "orbital_levels_from_the_vacuum_eV": {"about": "A thin slab's edges differ from a thick crystal's, and may be those of either face. An empty level within 1.2 eV of the vacuum is left out.", "r²SCAN+rVV10": {"clean_slab_over_the_whole_zone": {"highest_filled": -6.84, "lowest_empty": -2.36}, "free_adsorbate": {"highest_filled": -6.51, "lowest_empty": -2.29}, "clean_slab_on_the_mesh": {"highest_filled": -6.86, "lowest_empty": -2.3}, "with_the_adsorbate_on_the_mesh": {"highest_filled": -6.78, "lowest_empty": -2.28, "shares_of_those_on_the_adsorbate": [0.75, 0.0]}}, "HSE06": {"clean_slab_over_the_whole_zone": {"highest_filled": -7.52, "lowest_empty": -1.91}, "free_adsorbate": {"highest_filled": -7.45, "lowest_empty": -1.79}, "with_the_adsorbate_on_the_mesh": {"highest_filled": -7.51, "lowest_empty": -1.85, "shares_of_those_on_the_adsorbate": [0.02, 0.0]}}}, "runs_below": "They are those on the slab with its adsorbate, and any that ran out of memory. The references' had like inputs, and are left out with their warnings. The first steps were stopped after six on purpose, which the DFT code can call a failure.", "run_times": ["search for poses with the learned potential PET-MAD-S 1.6.0 and D3 (112 atoms): 1,563 s on 16 vCPUs (AMD EPYC).", "r²SCAN+rVV10 first steps from several poses in the DFT code, 3 runs (112 atoms): 410 to 668 s each on 8 vCPUs (AMD EPYC, Intel Xeon).", "r²SCAN+rVV10 relaxation, 2 runs (112 atoms): 85 to 163 s each on 8 vCPUs (AMD EPYC, Intel Xeon).", "r²SCAN+rVV10 forces at displaced structures, for vibrations, in the DFT code (112 atoms): 1,691 s on 8 vCPUs (Intel Xeon).", "r²SCAN+rVV10 single point, 3 runs (112 atoms): 310 to 451 s each on 8 vCPUs (AMD EPYC, Intel Xeon).", "rev-vdW-DF2 and RPBE single points (112 atoms): 106 s on 8 vCPUs (Intel Xeon).", "HSE06 single point (112 atoms): 636 s on 8 vCPUs (AMD EPYC).", "run in the DFT code that needed more memory: 1,163 s on 8 vCPUs (Intel Xeon).", "ωB97M-V single point (112 atoms): 1,868 s on 16 vCPUs (Intel Xeon)."]}